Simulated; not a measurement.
{"formula": "C8H6CrO4", "space_group": "P-1", "property": "electric field gradients and quadrupole couplings", "method": {"name": "r²SCAN+rVV10", "program": "dft", "known_error": "In our tests on 74 crystals, 83 quadrupole couplings of various elements lay typically 10% from the measured ones, and within 25% four times in five, though small ones can be far off."}, "notes": ["The gradients are for atoms at rest. Vzz is the tensor's principal value of largest size. A coupling is the size of eQVzz/h, for the isotope's tabulated quadrupole moment Q (Stone, IAEA, INDC(NDS)-0833, 2021). A site's number counts its element's sites in the structure's order.", "Our tests had no ²H. Where water or a CH₃, NH₃ or NH₄ group turns, a measured coupling is an average, and can be far smaller.", "The remaining notes are on the crystal's structure and ground state.", "In a crystal of molecules, the gap in r²SCAN+rVV10 was typically 35 to 45% narrower than by G₀W₀ in our tests."], "caution": "Some of these results are doubtful; see the notes after them.", "values": {"sites": {"Cr": {"Vzz_1e21_V_per_m2": -4.11, "asymmetry": 0.83, "isotope": "53Cr", "quadrupole_coupling_size_MHz": 14.9, "highest_NQR_line_MHz": 8.28}, "H1": {"Vzz_1e21_V_per_m2": 2.88, "asymmetry": 0.05, "isotope": "2H", "quadrupole_coupling_size_MHz": 0.199, "highest_NQR_line_MHz": 0.152}, "H2": {"Vzz_1e21_V_per_m2": 2.92, "asymmetry": 0.05, "isotope": "2H", "quadrupole_coupling_size_MHz": 0.202, "highest_NQR_line_MHz": 0.154}, "H3": {"Vzz_1e21_V_per_m2": 2.91, "asymmetry": 0.03, "isotope": "2H", "quadrupole_coupling_size_MHz": 0.201, "highest_NQR_line_MHz": 0.152}, "H4": {"Vzz_1e21_V_per_m2": 2.94, "asymmetry": 0.06, "isotope": "2H", "quadrupole_coupling_size_MHz": 0.203, "highest_NQR_line_MHz": 0.155}, "H5": {"Vzz_1e21_V_per_m2": 2.84, "asymmetry": 0.05, "isotope": "2H", "quadrupole_coupling_size_MHz": 0.196, "highest_NQR_line_MHz": 0.15}, "H6": {"Vzz_1e21_V_per_m2": 2.95, "asymmetry": 0.04, "isotope": "2H", "quadrupole_coupling_size_MHz": 0.204, "highest_NQR_line_MHz": 0.155}, "C1": {"Vzz_1e21_V_per_m2": -6.89, "asymmetry": 0.03}, "C2": {"Vzz_1e21_V_per_m2": -6.39, "asymmetry": 0.15}, "C3": {"Vzz_1e21_V_per_m2": 3.09, "asymmetry": 0.22}, "C4": {"Vzz_1e21_V_per_m2": 3.25, "asymmetry": 0.08}, "C5": {"Vzz_1e21_V_per_m2": -6.63, "asymmetry": 0.01}, "C6": {"Vzz_1e21_V_per_m2": 3.43, "asymmetry": 0.25}, "C7": {"Vzz_1e21_V_per_m2": 2.96, "asymmetry": 0.07}, "C8": {"Vzz_1e21_V_per_m2": -6.53, "asymmetry": 0.15}, "O1": {"Vzz_1e21_V_per_m2": -0.95, "asymmetry": 0.08, "Vzz_axis": "towards a neighbouring C", "isotope": "17O", "quadrupole_coupling_size_MHz": 0.59, "highest_NQR_line_MHz": 0.177}, "O2": {"Vzz_1e21_V_per_m2": 0.74, "asymmetry": 0.33, "Vzz_axis": "at 84° to its shortest bond (to C)", "isotope": "17O", "quadrupole_coupling_size_MHz": 0.461, "highest_NQR_line_MHz": 0.135}, "O3": {"Vzz_1e21_V_per_m2": -0.51, "asymmetry": 0.84, "Vzz_axis": "towards a neighbouring C", "isotope": "17O", "quadrupole_coupling_size_MHz": 0.313, "highest_NQR_line_MHz": 0.085}, "O4": {"Vzz_1e21_V_per_m2": 0.99, "asymmetry": 0.37, "Vzz_axis": "at 87° to its shortest bond (to C)", "isotope": "17O", "quadrupole_coupling_size_MHz": 0.611, "highest_NQR_line_MHz": 0.179}}}, "structure": {"cell": {"a": 6.252, "b": 6.559, "c": 10.789, "alpha": 82.72, "beta": 81.37, "gamma": 71.85}, "sites": [["Cr", "2i", 0.1635, 0.0998, 0.2452], ["H", "2i", 0.0544, 0.3125, 0.4682], ["H", "2i", 0.0728, 0.469, 0.7923], ["H", "2i", 0.2576, 0.5614, 0.6644], ["H", "2i", 0.2679, 0.4574, 0.1252], ["H", "2i", 0.4507, 0.2372, 0.3749], ["H", "2i", 0.5512, 0.2757, 0.1457], ["C", "2i", 0.0492, 0.2021, 0.0903], ["C", "2i", 0.0687, 0.0207, 0.7181], ["C", "2i", 0.0884, 0.3575, 0.3688], ["C", "2i", 0.0868, 0.5699, 0.7061], ["C", "2i", 0.2759, 0.9067, 0.379], ["C", "2i", 0.3202, 0.3133, 0.3141], ["C", "2i", 0.3761, 0.3375, 0.1852], ["C", "2i", 0.3807, 0.8952, 0.1548], ["O", "2i", 0.0238, 0.7492, 1.0044], ["O", "2i", 0.2192, 0.0906, 0.6899], ["O", "2i", 0.3434, 0.7685, 0.454], ["O", "2i", 0.4791, 0.23, 0.9013]], "relaxed_in": "r²SCAN+rVV10", "starting_structure": "a measured one from the Crystallography Open Database"}, "ground_state": {"method": "r²SCAN+rVV10", "program": "dft", "energy_above_hull_meV_per_atom": 424, "magnetic_order": "none"}, "notes_on_the_results": {"notes": ["By Löwdin's projections, O1's p orbital along the axis of Vzz holds 1.57 electrons, and the two across it 1.50 each on average; O2's p orbital along the axis of Vzz holds 1.51 electrons, and the two across it 1.54 each on average; O4's p orbital along the axis of Vzz holds 1.50 electrons, and the two across it 1.54 each on average. These counts move charge from anions to cations, so they compare only between sites with like neighbours, and to about 0.03 electron. In our tests an imbalance of under 0.2 electron followed the gradient poorly.", "Where the asymmetry is near 1, Vzz's sign and axis say little.", "The remaining notes are on the crystal's structure and ground state.", "Its volume ends 6% smaller than in the measured structure from which it began. The calculation leaves out thermal and zero-point expansion."]}, "run_times": {"this_property": ["r²SCAN+rVV10 single point with electric field gradients (38 atoms, 108 k-points): 17 s on 16 vCPUs (AMD EPYC).", "r²SCAN+rVV10 single point (38 atoms, 108 k-points): 30 s on 16 vCPUs (AMD EPYC).", "Together these used 13 vCPU-minutes."]}}